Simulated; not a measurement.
{"formula": "ZnBeTe2", "space_group": "I-42d", "property": "electric field gradients and quadrupole couplings", "method": {"name": "r²SCAN+rVV10", "program": "dft", "known_error": "In our tests on 74 crystals, 83 quadrupole couplings of various elements lay typically 10% from the measured ones, and within 25% four times in five, though small ones can be far off."}, "notes": ["The gradients are for atoms at rest. Vzz is the tensor's principal value of largest size. A coupling is the size of eQVzz/h, for the isotope's tabulated quadrupole moment Q (Stone, IAEA, INDC(NDS)-0833, 2021).", "Spin–orbit coupling is left out, which can move the gradients at and beside Te. In our tests it moved some heavy elements' by next to nothing, and Bi's in Bi₂Se₃ by over half.", "The remaining notes are on the crystal's structure and ground state.", "The gap in r²SCAN+rVV10 is typically 20 to 30% too narrow, by our tests.", "With spin–orbit coupling a gap in r²SCAN+rVV10 is usually too narrow, so it needn't be nearer the real one than the gap without."], "values": {"sites": {"Zn": {"Vzz_1e21_V_per_m2": 0.68, "asymmetry": 0.0, "Vzz_axis": "along c", "isotope": "67Zn", "quadrupole_coupling_size_MHz": 2.02, "highest_NQR_line_MHz": 0.605}, "Be": {"Vzz_1e21_V_per_m2": -0.023, "asymmetry": 0.0, "isotope": "9Be", "quadrupole_coupling_size_MHz": 0.029, "highest_NQR_line_MHz": 0.015}, "Te": {"Vzz_1e21_V_per_m2": -1.52, "asymmetry": 0.15}}}, "structure": {"cell": {"a": 5.872, "c": 11.636}, "sites": [["Zn", "4a", 0, 0, 0], ["Be", "4b", 0, 0, 0.5], ["Te", "8d", 0.276, 0.25, 0.125]], "relaxed_in": "r²SCAN+rVV10", "starting_structure": "a calculated one from the Alexandria database"}, "ground_state": {"method": "r²SCAN+rVV10", "program": "dft", "energy_above_hull_meV_per_atom": 6, "magnetic_order": "none"}, "run_times": {"this_property": ["r²SCAN+rVV10 single point with electric field gradients (8 atoms, 200 k-points): 16 s on 4 vCPUs (AMD EPYC)."]}}